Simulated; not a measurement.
{"formula": "TaV5C3", "space_group": "C2/m", "property": "orbital make-up of the electronic states", "method": {"name": "r²SCAN, with Löwdin's projections of the states", "program": "our DFT code", "known_error": "In our tests on 61 crystals, our DFT code and VASP agreed within 0.05 eV on a centre and 1 point on a share nine times in ten, but another choice of orbitals often changes a share by 10 to 60% of itself, and typically moves a centre by 0.1 eV, or by 0.3 for an early metal's d and 0.7 for a metal's p."}, "notes": ["Our DFT code projects the states on free atoms' orbitals, made orthogonal by Löwdin's method, and our own script averages over energy, so counts and shares are approximate.", "A shell's centre is the mean energy of the middle 80% of its filled states, over all its element's atoms, and its marks are the means around their 10% and 90% points. Its count includes its share of the bonds, so a formally empty shell has one too.", "Energies are from the Fermi level, and states are counted down to −17 eV. A shell may have gaps between its marks, so its centre is a mean and needn't be a level. Weight in a distant band can pull a mark far out, and the centre too.", "Densities of states are of both spins, and are converged to about 5%, except beside narrow peaks and in dips. Those at the Fermi level are averaged over about 0.1 eV, so beside a steep edge they take in its tail.", "The rest of the states lies in shells that aren't named, such as most elements' outer s, or in no orbital, as between the atoms. Most metals' empty p shells aren't projected on, so their neighbours' counts and shares take in part of that weight.", "These states are calculated without spin–orbit coupling, which would split Ta 5d."], "values": {"filled_shells": {"Ta 5d": {"electrons_per_atom": 4.0, "centre_eV": -3.27, "lower_mark_eV": null, "upper_mark_eV": -0.9}, "V 3d": {"electrons_per_atom": 3.9, "centre_eV": -2.38, "lower_mark_eV": -6.1, "upper_mark_eV": -0.5}, "C 2p": {"electrons_per_atom": 3.4, "centre_eV": -4.65, "lower_mark_eV": -6.2, "upper_mark_eV": -3.0}}, "states_at_the_fermi_level_per_eV_per_atom": 0.65, "mean_states_per_eV_per_atom_in_ranges_from_the_fermi_level": {"−1.5 to 0 eV": 0.57, "−0.3 to 0 eV": 0.56, "0 to 0.3 eV": 0.73, "0 to 1.5 eV": 0.99}, "shares_at_the_fermi_level_percent": {"V 3d": 86, "Ta 5d": 8, "C 2p": 3, "the rest": 3}, "states_at_the_fermi_level_per_eV_per_atom_of_its_element": {"Ta 5d": 0.45, "V 3d": 1.0, "C 2p": 0.062}}, "structure": {"cell": {"a": 9.185, "b": 6.664, "c": 7.538, "beta": 115.42}, "sites": [["Ta", "4i", 0.1041, 0, 0.3056], ["V", "4g", 0, 0.2998, 0], ["V", "4i", 0.2365, 0, 0.0287], ["V", "4i", 0.43, 0, 0.6353], ["V", "8j", 0.1646, 0.2018, 0.6756], ["C", "2a", 0, 0, 0], ["C", "2c", 0, 0, 0.5], ["C", "4i", 0.3336, 0, 0.8347], ["C", "4i", 0.3441, 0, 0.3328]], "relaxed_in": "r²SCAN", "starting_structure": "a calculated one from the Alexandria database"}, "ground_state": {"method": "r²SCAN", "program": "our DFT code", "energy_above_hull_meV_per_atom": 109, "magnetic_order": "none"}, "notes_on_the_results": {"notes": ["Part of Ta 5d lies far down, among the s bands, which pull its lower mark down to −8.3 eV, so that isn't given as a value.", "Within 1.5 eV of the Fermi level the density of states, per eV and atom and averaged over about 0.1 eV, is highest (1.27) at +0.95 eV. Within 1.5 eV of the Fermi level it is lowest (0.47) at −0.60 eV."]}, "run_times": {"this_property": ["Our DFT code, r²SCAN single point with density of states (18 atoms, 245 k-points, 1,690-point k-mesh for the density of states): 67 s on 16 vCPUs (AMD EPYC)."]}}